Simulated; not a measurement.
{"formula": "LaNi5As2", "space_group": "Immm", "property": "electric field gradients and quadrupole couplings", "method": {"name": "r²SCAN", "program": "our DFT code", "known_error": "In our tests on 74 crystals, none a known magnet or with a U, 83 quadrupole couplings lay typically 10% from the measured ones, but small ones can be far off, and in four salts with nearly degenerate d orbitals Fe's Mössbauer splittings were mostly 1.6 to 3 times too large."}, "notes": ["The gradients are for atoms at rest. Vzz is the tensor's principal value of largest size. A coupling is the size of eQVzz/h, for the isotope's tabulated quadrupole moment Q (Stone, IAEA, INDC(NDS)-0833, 2021). A site's number counts its element's sites in the structure's order.", "The gradients are those of the magnetic state, whose order, uneven filling of the orbitals or slight distortion can give a site a gradient or an asymmetry that the structure's symmetry forbids. Where it makes a site's atoms differ, the largest is given. An NQR line leaves out the hyperfine field of that order, which would split it."], "caution": "Some of these results are doubtful; see the notes after them.", "values": {"sites": {"La": {"Vzz_1e21_V_per_m2": -4.42, "asymmetry": 0.48, "isotope": "139La", "quadrupole_coupling_size_MHz": 22.0, "highest_NQR_line_MHz": 4.6}, "Ni1": {"Vzz_1e21_V_per_m2": -1.06, "asymmetry": 0.19, "isotope": "61Ni", "quadrupole_coupling_size_MHz": 4.17, "highest_NQR_line_MHz": 2.1}, "Ni2": {"Vzz_1e21_V_per_m2": -1.18, "asymmetry": 0.07, "isotope": "61Ni", "quadrupole_coupling_size_MHz": 4.61, "highest_NQR_line_MHz": 2.3}, "As": {"Vzz_1e21_V_per_m2": -5.72, "asymmetry": 0.78, "Vzz_axis": "along c (towards a neighbouring Ni)", "isotope": "75As", "quadrupole_coupling_size_MHz": 43.0, "highest_NQR_line_MHz": 23.6}}}, "structure": {"cell": {"a": 3.87, "b": 6.542, "c": 9.237}, "sites": [["La", "2a", 0, 0, 0], ["Ni", "2d", 0.5, 0, 0.5], ["Ni", "8l", 0, 0.1835, 0.3581], ["As", "4j", 0.5, 0, 0.256]], "relaxed_in": "r²SCAN", "starting_structure": "a calculated one from the Alexandria database"}, "ground_state": {"method": "r²SCAN", "program": "our DFT code", "energy_above_hull_meV_per_atom": 95, "magnetic_order": "ferromagnetic", "kind_of_order_is_decided_in_this_method": false}, "notes_on_the_results": {"notes": ["By Löwdin's projections, As's p orbital along the axis of Vzz holds 1.31 electrons, and the two across it 1.30 each on average. These counts move charge from anions to cations, so they compare only between sites with like neighbours, and to about 0.03 electron. In our tests an imbalance of under 0.2 electron followed the gradient poorly.", "The gradient at Ni1 and Ni2 is less sure than the known error says. In our repeats of gradients over 0.3 × 10²¹ V/m² that passed our other checks, our DFT code's and VASP's sizes differed by over a quarter at 17 of 48 sites of Ni and 12 of 44 of Ir, against 4% of all others.", "At La, Ni1 and Ni2, a coarser mesh of k-points may change the gradient by up to a quarter, or by 0.04 × 10²¹ V/m² where it is small.", "The remaining notes are on the crystal's structure and ground state.", "The magnetic order is undecided, since the lowest states are too close to rank with confidence. DFT often gives a metal weak moments that the real one lacks, so this one's may not be real."]}, "run_times": {"this_property": ["Our DFT code, r²SCAN single point with electric field gradients, 2 runs (8 atoms, spin-polarised): 1.9 min (1,728 k-points) and 2.1 min (3,600 k-points) on 16 vCPUs (AMD EPYC).", "Our DFT code, r²SCAN single point (8 atoms, 864 k-points, spin-polarised): 48 s on 16 vCPUs (AMD EPYC).", "Together these used 78 vCPU-minutes."]}}